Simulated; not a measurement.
{"formula": "V2FeCo2", "space_group": "Cmc2_1", "property": "altermagnetism and spin splitting", "method": {"name": "r²SCAN", "program": "dft", "known_error": "Its classing of a given order agreed with a second analysis for all 137 antiferromagnets in our tests, so it is as sure as the calculated order and structure."}, "notes": ["The remaining notes are on the crystal's structure and ground state.", "r²SCAN puts the magnetic metals Cr, Fe and Co too low in energy beside many of their compounds, so one that has been made can seem unstable, most of all where that element is among its competing phases.", "r²SCAN can give a metal moments that are too large, or that the real one lacks, and can choose the wrong order."], "structure": {"cell": {"a": 4.092, "b": 11.913, "c": 4.857}, "sites": [["V", "4a", 0, 0.0863, 0], ["V", "4a", 0, 0.2961, 0.1779], ["Fe", "4a", 0, 0.1153, 0.4948], ["Co", "4a", 0, 0.3146, 0.6705], ["Co", "4a", 0, 0.4944, 0.3261]], "relaxed_in": "r²SCAN", "starting_structure": "a calculated one from the Alexandria database"}, "values": {"is_altermagnet": false, "largest_spin_moment_within_a_sphere_μB": 2.09, "best_other_order_less_best_altermagnet_meV_per_magnetic_atom": -46}, "ground_state": {"method": "r²SCAN", "program": "dft", "energy_above_hull_meV_per_atom": 218, "magnetic_order": "antiferromagnetic"}, "notes_on_the_results": {"notes": ["In the calculated order, spins are opposed in all of the Co1–Co2 pairs at 2.40 Å and in all of the Fe–V1 pairs at 2.40 Å. An element's sites are numbered as they come in the structure. The real crystal's pattern can be another.", "It isn't an altermagnet, since a translation takes one spin's atoms to the other's, which makes the two spins' bands the same at every k-point. Of the orders that were searched, the best altermagnet lies 46 meV per V or Fe or Co atom higher. That compares the best order of each sort on the structure and k-points of the search's rougher runs, and so leaves out what each gains by relaxing."]}}